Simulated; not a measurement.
{"formula": "Y3Ag4Sn4", "space_group": "Immm", "property": "surface energy and work function", "of": {"face": "(0 0 1)", "terminations": ["half a plane of Y, with 2 Ag at 0.65 Å beneath it as cut", "half a plane of Y, with YSn2 at 1.96 Å beneath it as cut"]}, "method": {"name": "r²SCAN on a slab", "program": "dft", "known_error": "In our r²SCAN tests, work functions were 0.2 eV too low on average and up to 0.7 (37 faces of 16 crystals), and five elements' mean surface energies within 21% of measurement; compounds' are untested."}, "notes": ["The surface stress is rough: in our test on one face of a metal, it went from 0.8 to 1.9 N/m with the mesh and the thickness.", "The cut leaves half of one plane on each side, and a face that ends in a whole plane can have very different values.", "The cut breaks 11.9 Y–Sn (3.27 to 3.33 Å), 8.9 Y–Ag (3.25 to 3.37 Å), 6.0 Ag–Sn (2.73 Å) and 1.5 Y–Y (3.92 Å) bonds per nm², for the two new faces together.", "The slab's two sides differ, so its energy and stress are their means, and any pair of numbers is in the order of the terminations.", "The slab is bare and stoichiometric. A learned potential (PET-OMat) chose its cut and starting positions, from which r²SCAN relaxed it, with its middle held. A reconstruction may have been missed, and no other thickness was tried.", "The values leave out spin–orbit coupling.", "The remaining notes are on the crystal's structure and ground state.", "r²SCAN puts grey tin, the reference for Sn, about 0.1 eV per atom too far below white tin, the metal (against the real difference in Mehl et al., arXiv:2010.07168). So a metal's formation energy can be about 0.1 eV too high for each Sn atom, as our fit to measured intermetallics also finds, with a wide scatter. That changes its energy above the hull only where elemental Sn is a competing phase."], "caution": "Some of these results are doubtful; see the notes after them.", "structure": {"cell": {"a": 4.563, "b": 7.347, "c": 15.232}, "sites": [["Y", "2a", 0, 0, 0], ["Y", "4j", 0.5, 0, 0.3713], ["Ag", "8l", 0, 0.3028, 0.3285], ["Sn", "4h", 0, 0.1951, 0.5], ["Sn", "4i", 0, 0, 0.2149]], "relaxed_in": "r²SCAN", "starting_structure": "a calculated one, made by putting other elements into a structure from the Materials Project or the Crystallography Open Database and relaxing it with the learned potential PET-OMat", "slab": {"atoms": 44, "thickness_A": 15.2, "surface_cell": {"a": 7.35, "b": 9.13, "gamma": 90.0}}}, "values": {"mean_surface_energy_J_per_m2": 1.13, "work_function_eV": [3.63, 2.89], "mean_tensile_surface_stress_averaged_over_directions_N_per_m": 0.6, "outer_atoms_move_out_from_slab_middle_A": [{"Y": -0.28}, {"Y": -0.49}]}, "ground_state": {"method": "r²SCAN", "program": "dft", "energy_above_hull_meV_per_atom": 2, "magnetic_order": "none"}, "notes_on_the_results": {"notes": ["Relaxing moves Sn atoms by up to 1.4 Å, so the values are of a face that has rearranged, and may no longer end as it was cut.", "Another cut of this face gives 1.17 J/m², as the mean of its two sides."]}, "run_times": {"this_property": ["The learned potential PET-OMat, first guess at the structure, which DFT may not use (11 atoms): 12 s on 4 vCPUs (AMD EPYC).", "The learned potential PET-OMat, screening and relaxations of candidate slabs, 3 runs (at most 112 atoms): from 98 s (1 face) to 7.5 min (13 faces) on 16 vCPUs (AMD EPYC), summing to 11 min.", "r²SCAN relaxation in a fixed cell, 4 runs (cell with vacuum): from 44 s (55 atoms, 15 k-points, 6 steps) to 2.7 min (44 atoms, 20 k-points, 5 steps) on 16 vCPUs, summing to 6.0 min.", "r²SCAN single point, 8 runs: from 23 s (11 atoms, 864 k-points) to 3.7 min (55 atoms, 32 k-points, cell with vacuum) on 16 vCPUs, summing to 14 min.", "Together these used 8.4 vCPU-hours.", "These runs were for 4 cuts of its faces together."]}}